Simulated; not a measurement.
{"formula": "PdBi2", "space_group": "C2/m", "property": "electric field gradients and quadrupole couplings", "method": {"name": "r²SCAN", "program": "dft", "known_error": "In our tests on 74 crystals, 83 quadrupole couplings of various elements lay typically 10% from the measured ones, and within 25% four times in five, though small ones can be far off."}, "notes": ["The gradients are for atoms at rest. Vzz is the tensor's principal value of largest size. A coupling is the size of eQVzz/h, for the isotope's tabulated quadrupole moment Q (Stone, IAEA, INDC(NDS)-0833, 2021, and for Bi arXiv:2503.19488). A site's number counts its element's sites in the structure's order. The gradients are calculated with harder PAW data than usual, which can change the gradients at elements other than Bi by about a tenth.", "Spin–orbit coupling is left out, which can move the gradients at and beside Bi. In our tests it moved some heavy elements' by next to nothing, and Bi's in Bi₂Se₃ by over half.", "The remaining notes are on the crystal's structure and ground state.", "A real form can lie above another if it is made at high pressure or temperature. DFT can also misrank two forms, as r²SCAN puts rutile above anatase, and hcp Co above bcc."], "structure": {"cell": {"a": 12.876, "b": 4.298, "c": 5.719, "beta": 103.32}, "sites": [["Pd", "4i", 0.2221, 0, 0.33], ["Bi", "4i", 0.1607, 0, 0.8147], ["Bi", "4i", 0.427, 0, 0.7055]], "relaxed_in": "r²SCAN", "starting_structure": "a measured one from the Crystallography Open Database"}, "values": {"sites": {"Pd": {"Vzz_1e21_V_per_m2": null}, "Bi1": {"Vzz_1e21_V_per_m2": 11.4, "asymmetry": 0.73, "Vzz_axis": "at 85° to its shortest bond (to Pd)", "isotope": "209Bi", "quadrupole_coupling_size_MHz": 116, "highest_NQR_line_MHz": 18.5}, "Bi2": {"Vzz_1e21_V_per_m2": -19.9, "asymmetry": 0.54, "Vzz_axis": "along b", "isotope": "209Bi", "quadrupole_coupling_size_MHz": 203, "highest_NQR_line_MHz": 33.0}}}, "ground_state": {"method": "r²SCAN", "program": "dft", "energy_above_hull_meV_per_atom": 18, "magnetic_order": "none"}, "notes_on_the_results": {"notes": ["In 10²¹ V/m², Vzz comes out as −2.58 (asymmetry 0.15) at Pd. That isn't given as a value, since it's what is left of large parts that cancel, on which our codes have disagreed.", "By Löwdin's projections, Bi1's p orbital along the axis of Vzz holds 0.98 electrons, and the two across it 1.03 each on average; Bi2's p orbital along the axis of Vzz holds 1.11 electrons, and the two across it 1.01 each on average. These counts move charge from anions to cations, so they compare only between sites with like neighbours, and to about 0.03 electron. So small an imbalance says little about the gradient.", "The remaining notes are on the crystal's structure and ground state.", "The crystal lies 18 meV per atom above another structure of this formula, one from Alexandria in space group Fm-3m."]}, "run_times": {"this_property": ["r²SCAN single point with electric field gradients, 2 runs (6 atoms, 800 eV cutoff): 23 s (1,375 k-points) and 80 s (2,646 k-points) on 16 vCPUs (AMD EPYC).", "r²SCAN single point (6 atoms, 588 k-points): 33 s on 4 vCPUs (AMD EPYC).", "Together these used 30 vCPU-minutes."]}}